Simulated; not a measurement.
{"formula": "BaSr2MgSi2O8", "space_group": "P-3m1", "property": "doping limits", "method": {"name": "r²SCAN supercells of the charged native defects, at one k-point, corrected for their size, and set against HSE06's band edges", "program": "VASP 6.6.1, with our DFT code for the band edges and the permittivity, and pydefect 0.10.1 for the correction", "known_error": "Where two crystals' limits differed by 0.75 eV or more, the one with the lower value had reached the higher measured carrier density in 26 of 26 p-type pairs, mostly against three oxides, and 36 of 47 n-type ones, and in wide gaps the limits can be too hopeful by 0.7 eV or more."}, "notes": ["A limit is the Fermi level at which the first of these native defects costs nothing, and says nothing of whether a dopant dissolves or is shallow.", "The remaining notes are on the crystal's structure and ground state.", "The gap in r²SCAN is typically 20 to 30% too narrow, by our tests."], "caution": "Some of these results are doubtful; see the notes after them.", "structure": {"cell": {"a": 5.495, "c": 7.02}, "sites": [["Ba", "1a", 0, 0, 0], ["Sr", "2d", "1/3", "2/3", 0.3381], ["Mg", "1b", 0, 0, 0.5], ["Si", "2d", "1/3", "2/3", 0.7706], ["O", "2d", "1/3", "2/3", 0.9988], ["O", "6i", 0.1751, 0.8249, 0.6771]], "relaxed_in": "r²SCAN", "starting_structure": "a calculated one from the Materials Project"}, "values": {"host_band_gap_eV": 6.66, "p_type_limit_above_valence_band_eV": 0.71, "n_type_limit_below_conduction_band_eV": 1.39, "growth_for_these_limits": "the best for each doping", "are_only_lower_bounds": true}, "ground_state": {"method": "r²SCAN", "program": "our DFT code", "energy_above_hull_meV_per_atom": 0, "magnetic_order": "none"}, "notes_on_the_results": {"notes": ["The limits are from vacancies of Ba, Sr, Mg, Si and O; the vacancy of a whole SiO₄ ion; interstitial Ba, Sr, Mg, Si and O; the antisites O on Ba, O on Sr, O on Mg, O on Si, Ba on O, Sr on O, Mg on O, Si on O, Si on Sr, Si on Mg and Mg on Si. Net charges are in brackets, with any spin. With its electrons paired, each is taken at its usual charges, or, if it has none, at growing charges of both signs, up to one that is too great for it, and beyond 4 only as far as its ions' full charges lead. Unpaired electrons are tried where one of those states has a level for them. A listed state needn't be the defect's stable one anywhere in the gap, and at a high charge may include carriers that the host traps beside it. No molecular ion was calculated as an interstitial. The supercell has 84 atoms, and its images lie 9.5 Å apart. There, at one mean-value k-point, away from Γ, VASP relaxed 158 defect structures with PBEsol, and then, with r²SCAN, each defect's best at each charge that it held. A relaxation stops, often at its first step in the second functional, once it is predicted to gain under 4 meV more in the first or 8 meV in the second, and that gain is counted. One that runs out of steps may have up to 50 meV left. The size correction (after Kumagai and Oba) uses a static permittivity of 9.8 to 18.4 by axis.", "Aligned by the mean electrostatic potential, HSE06's valence-band top lies 0.80 eV below r²SCAN's, and its conduction-band bottom 0.13 eV above r²SCAN's, whose gap is 5.74 eV with the supercell's settings. The chemical potentials are bounded by the crystal's competing phases, calculated in our DFT code with r²SCAN at 0 K, and by O₂ at 1000 K and 1 bar, with free energies from CODATA and the NIST-JANAF tables. Any lower form of its own formula is ignored.", "p-type limit: 0.71 eV, counted from the valence-band top into the gap. With the Fermi level there, the O vacancy (2+) and the SiO₄ vacancy (4+) cost nothing. This is in the growth that favours p-type doping most, with chemical potentials, counted from the elements at 0 K, of −5.61 eV for Ba, −5.48 eV for Sr, −4.95 eV for Mg, −7.71 eV for Si and −1.10 eV for O, in equilibrium with O₂ gas at 1000 K and 1 bar, solid Sr₂SiO₄ from the Materials Project and solid Sr₃MgSi₂O₈ from the Materials Project.", "In that growth, with the Fermi level at the valence-band top, the formation energies, in the order in which the donors would pin it, are −1.43 eV for the O vacancy (2+), −2.86 eV for the SiO₄ vacancy (4+), −0.48 eV for Si on Mg (2+), −0.26 eV for Si on Sr (2+), −0.43 eV for Mg on O (4+), −0.22 eV for the SiO₄ vacancy (3+, spin 1/2), 0.00 eV for interstitial Mg (2+), 0.60 eV for interstitial Si (4+), 0.68 eV for Sr on O (4+), 1.28 eV for Ba on O (4+), 2.77 eV for Mg on O (3+, spin 1/2), 1.98 eV for interstitial Sr (2+), 4.83 eV for Si on O (4+), 3.67 eV for interstitial Si (3+, spin 1/2), 3.91 eV for Sr on O (3+, spin 1/2), 5.49 eV for Ba on O (3+, spin 1/2), 4.13 eV for interstitial Ba (2+), 7.30 eV for Si on O (3+, spin 1/2), 4.93 eV for Mg on O (2+), 2.97 eV for the O vacancy (+, spin 1/2), 6.49 eV for Sr on O (2+), 8.24 eV for Ba on O (2+), 4.91 eV for Si on Sr (+, spin 1/2), 9.84 eV for Si on O (2+), 5.36 eV for Si on Mg (+, spin 1/2), 5.62 eV for interstitial Mg (+, spin 1/2), 7.53 eV for interstitial Sr (+, spin 1/2), 9.21 eV for interstitial Ba (+, spin 1/2), 9.87 eV for Mg on O (+, spin 1/2), 11.51 eV for Sr on O (+, spin 1/2), 12.33 eV for Si on O (+, spin 1/2) and 13.06 eV for Ba on O (+, spin 1/2). Around the O vacancy (2+), its nearest Si (at first 1.64 Å away) moves about 0.9 Å outwards.", "n-type limit: 1.39 eV, counted from the conduction-band bottom into the gap. With the Fermi level there, the Sr vacancy (2−) costs nothing. This is in the growth that favours n-type doping most, with chemical potentials, counted from the elements at 0 K, of −1.18 eV for Ba, −1.19 eV for Sr, −0.80 eV for Mg, −0.09 eV for Si and −5.15 eV for O, in equilibrium with solid MgO from the Materials Project, solid BaSrSiO₄ (structure by analogy), solid Sr₂SiO₄ from the Materials Project and solid BaSi₂ from the Materials Project. The limit depends on how stable solid BaSrSiO₄ really is, for which only a predicted structure was used.", "In that growth, with the Fermi level at the conduction-band bottom, the formation energies, in the order in which the acceptors would pin it, are −2.77 eV for the Sr vacancy (2−), −2.57 eV for the Mg vacancy (2−), −1.97 eV for the Ba vacancy (2−), −1.59 eV for Mg on Si (2−), −2.84 eV for O on Sr (4−), −2.53 eV for O on Ba (4−), −1.07 eV for interstitial O (2−), −1.65 eV for the Si vacancy (4−), 0.04 eV for O on Sr (3−, spin 1/2), 0.70 eV for O on Ba (3−, spin 1/2), 0.77 eV for Si on O (2−), 1.59 eV for the Si vacancy (3−, spin 1/2), 1.75 eV for O on Mg (3−, spin 1/2), 4.70 eV for O on Si (4−), 5.02 eV for Mg on O (4−), 7.71 eV for Sr on O (5−, spin 1/2), 8.32 eV for Ba on O (5−, spin 1/2), 5.10 eV for Mg on O (3−, spin 1/2), 3.70 eV for O on Sr (2−), 7.53 eV for Sr on O (4−), 5.88 eV for O on Si (3−, spin 1/2), 8.56 eV for Ba on O (4−, spin 1), 4.29 eV for O on Mg (2−), 4.58 eV for O on Ba (2−), 7.57 eV for Sr on O (3−, spin 1/2), 2.54 eV for Si on O (−, spin 1/2), 2.71 eV for interstitial O (−, spin 1/2), 8.60 eV for Ba on O (3−, spin 1/2), 5.80 eV for Mg on O (2−), 2.98 eV for Mg on Si (−, spin 1/2), 3.46 eV for the Ba vacancy (−, spin 1/2), 3.54 eV for the Sr vacancy (−, spin 1/2), 3.84 eV for the Mg vacancy (−, spin 1/2), 7.90 eV for Sr on O (2−), 9.56 eV for Ba on O (2−), 10.26 eV for O on Si (2−), 6.31 eV for Mg on O (−, spin 1/2), 8.50 eV for Sr on O (−, spin 1/2), 8.64 eV for O on Sr (−, spin 1/2), 9.21 eV for O on Mg (−, spin 1/2), 9.62 eV for O on Ba (−, spin 1/2), 10.03 eV for Ba on O (−, spin 1/2) and 14.06 eV for O on Si (−, spin 1/2). Where a defect costs more at a greater charge, by these energies it never takes that charge with the Fermi level in the gap. For O on Mg (4−), O on Si (6−) and a lower form of Sr on O (4−) there is only a rough estimate from PBEsol, by which each would pin the Fermi level later. Around the Sr vacancy (2−), its 10 nearest O (at first 2.38 to 2.82 Å away) move about 0.1 Å outwards.", "HSE06 often falls short in a gap this wide. DD-RSH-CAM, a hybrid whose exact exchange follows the crystal's screening in r²SCAN, puts the band edges 8.6 eV apart, by our DFT code and without spin–orbit coupling. In oxides that is often 0.5 eV or more too wide. With its edges in place of HSE06's, the same defects would give a p-type limit of 2.05 eV and an n-type limit of 1.94 eV. In our tests on four oxides and nitrides, published n-type limits lay within about 0.2 eV of DD-RSH-CAM's, and three p-type ones between the two hybrids'.", "O on Ba (2+), O on Ba (+), O on Sr (2+), O on Sr (+), O on Mg (2+), O on Mg (+), O on Si (4+), O on Si (3+), Si on O (6+) and Si on O (5+) are left out, since each doesn't hold that charge here, and takes electrons from the valence band or from distant atoms. Si on O (4−) and Si on O (3−) are left out, since each doesn't hold that charge here, and gives electrons to the conduction band or to distant atoms. O on Si (2+) is left out, since it gave no energy, so a limit may in truth lie deeper in the gap. Whether a defect holds a charge was tested only in PBEsol or r²SCAN, so a state that is left out might be held with the Fermi level between r²SCAN's band edge and HSE06's. The p-type limit lies beyond r²SCAN's own band edge, so such a state could pin the Fermi level sooner. One of the runs for each of Sr on O (4+) and O on Ba (4−) gave no usable energy, so a cheaper form may have been missed. A hole or an electron in a wide orbital that is made of a band's own states is taken to move with that band's edge from r²SCAN to HSE06. The formation energies above include that change, which is 0.80 eV for the Sr vacancy (−, spin 1/2) and 0.80 eV for the Mg vacancy (−, spin 1/2).", "A self-trapped hole in the perfect crystal, which isn't counted here, costs nothing with the Fermi level 0.92 eV above the valence-band top, so by this method it pins the Fermi level there first."]}, "run_times": {"this_property": ["Our DFT code, r²SCAN single point (14 atoms, 72 k-points): 6 s on 4 vCPUs (AMD EPYC).", "Our DFT code, HSE06 single point (14 atoms, 36 k-points): 16 s on 16 vCPUs (AMD EPYC).", "Our DFT code, r²SCAN single point with band energies (14 atoms, 108 k-points, bands at 4 k-points): 10 s on 4 vCPUs (AMD EPYC).", "Our DFT code, r²SCAN DFPT Γ-point phonons, permittivity and Born charges with their ground state (14 atoms, 72 k-points, further k-points of its own for the field's response): 21 s on 16 vCPUs (AMD EPYC).", "pydefect, finite-size charge corrections, 231 runs: 2 to 5 s each on 4 vCPUs, summing to 9.5 min.", "Our DFT code, r²SCAN DFPT permittivity and Born charges with their ground state (14 atoms, 72 k-points, further k-points of its own for the field's response): 10 s on 16 vCPUs (AMD EPYC).", "Our DFT code, RPA@r²SCAN dielectric matrix at one q-point with its ground state (14 atoms, 9 k-points, 766 empty bands, 150 eV screening cutoff): 14 s on 16 vCPUs (AMD EPYC).", "Our DFT code, DD-RSH-CAM single point (14 atoms, 36 k-points): 18 s on 16 vCPUs (AMD EPYC).", "Its runs, timed or not, include those on the perfect crystal, and any on an element, but not those behind its hull of competing phases."]}}